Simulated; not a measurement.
{"formula": "Mn3Ga", "space_group": "P6_3/mmc", "property": "Raman spectrum", "method": {"name": "harmonic modes at Γ, from force constants by displacements in r²SCAN", "program": "The DFT code, with our own scripts for the modes and their symmetries", "known_error": "In our tests on 8 metals, half of 23 measured Raman lines were met within 2.1%, but three were 13 to 15% off."}, "notes": ["The lines' areas aren't calculated.", "The magnetic order has less symmetry than the atoms, and the modes are averaged over its domains, so any splitting that it causes is left out.", "Scattering by magnons is left out.", "The k-points can move a metal's low modes far: in our tests a denser mesh raised one by half in one metal, and made a large imaginary one real in another.", "The remaining notes are on the crystal's structure and ground state.", "A real form can lie above another if it is made at high pressure or temperature. DFT can also misrank two forms, as r²SCAN puts rutile above anatase, and hcp Co above bcc.", "r²SCAN can give a metal moments that are too large, or that the real one lacks, and can choose the wrong order.", "r²SCAN's large moments on Mn made several metals' volumes over 5% too large in our tests."], "caution": "Some of these results are doubtful; see the notes after them.", "values": {"lines_allowed_by_symmetry": 5, "strongest_line_cm-1": null, "strongest_line_percent_of_area": null, "strongest_line_efficiency_1e-9_per_cm_per_sr": null, "total_efficiency_1e-9_per_cm_per_sr": null, "lines": [{"frequency_cm-1": 119, "symmetry": "E2g", "kinetic_energy_and_motion": "Mn 79%, Ga 21%"}, {"frequency_cm-1": 129, "symmetry": "E2g", "kinetic_energy_and_motion": "Mn 56%, Ga 44%"}, {"frequency_cm-1": 153, "symmetry": "E1g", "kinetic_energy_and_motion": "Mn 100%"}, {"frequency_cm-1": 224, "symmetry": "E2g", "kinetic_energy_and_motion": "Mn 64%, Ga 36%"}, {"frequency_cm-1": 232, "symmetry": "A1g", "kinetic_energy_and_motion": "Mn 100%"}], "optical_modes_by_where_symmetry_allows_them": {"Raman": "A1g + E1g + 3E2g", "infrared": "A2u + 2E1u", "neither Raman nor infrared": "A2g + 2B1g + B1u + B2u + E2u"}}, "structure": {"cell": {"a": 5.526, "c": 4.393}, "sites": [["Mn", "6h", 0.8334, 0.6668, 0.25], ["Ga", "2c", "1/3", "2/3", 0.25]], "relaxed_in": "r²SCAN", "starting_structure": "a calculated one from the Materials Project"}, "ground_state": {"method": "r²SCAN", "program": "dft", "energy_above_hull_meV_per_atom": 19, "magnetic_order": "ferrimagnetic"}, "notes_on_the_results": {"notes": ["In r²SCAN the crystal has no gap, so any laser would be in resonance.", "A separate calculation of its harmonic spectrum, by frozen waves, found no imaginary mode at its own wavevectors.", "The remaining notes are on the crystal's structure and ground state.", "The crystal lies 19 meV per atom above another structure of this formula, one from the Materials Project in space group I4/mmm.", "A non-collinear magnetic order, of which none was calculated, is likely to be lower.", "In its magnetic order, a distortion strains the crystal by up to 2.4% and shifts atoms by up to 0.09 Å, which is averaged out in the structure that is given."]}, "run_times": {"this_property": ["r²SCAN finite-difference Γ-point phonons with their ground state (8 atoms, 756 k-points, spin-polarised): 8.8 min on 16 vCPUs (AMD EPYC)."]}}